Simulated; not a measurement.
{"formula": "CsSb2S4", "space_group": "P-1", "property": "Mössbauer parameters", "of": {"nucleus": "121Sb"}, "method": {"name": "r²SCAN+rVV10", "program": "dft", "known_error": "In our tests its isomer shifts missed 16 measured ones by 0.5 mm/s on average, and its quadrupole couplings missed 83 measured ones of various elements, three of them Sb's, by 10% in the median."}, "notes": ["The parameters are for atoms at rest. Velocities are for the γ ray of 37.13 keV. The coupling is eQVzz, for the ground level's tabulated quadrupole moment Q of −543 mb (Stone, IAEA, INDC(NDS)-0833, 2021). A site's number counts its element's sites in the structure's order.", "The isomer shift is against InSb, from the density at the nucleus by a straight line that is fitted to the measured shifts of 16 sites. In our tests that line put InSb itself at +0.47 mm/s, and not at zero. How well it ranks similar crystals hasn't been tested.", "Spin–orbit coupling is left out, which can move the gradients at and beside Sb. In our tests it moved some heavy elements' by next to nothing, and Bi's in Bi₂Se₃ by over half.", "The remaining notes are on the crystal's structure and ground state.", "The gap in r²SCAN+rVV10 is typically 20 to 30% too narrow, by our tests."], "values": {"sites": {"Sb1": {"isomer_shift_mm_per_s": -5.01, "quadrupole_coupling_mm_per_s": 11.12, "Vzz_1e21_V_per_m2": -25.4, "asymmetry": 0.2, "Vzz_axis": "at 27° to its shortest bond (to S)"}, "Sb2": {"isomer_shift_mm_per_s": -4.47, "quadrupole_coupling_mm_per_s": 10.51, "Vzz_1e21_V_per_m2": -24.0, "asymmetry": 0.56, "Vzz_axis": "at 45° to its shortest bond (to S)"}}, "mean_isomer_shift_mm_per_s": -4.74}, "structure": {"cell": {"a": 6.383, "b": 6.738, "c": 9.598, "alpha": 80.46, "beta": 88.55, "gamma": 75.43}, "sites": [["Cs", "2i", 0.177, 0.1653, 0.0667], ["Sb", "2i", 0.1612, 0.1842, 0.5468], ["Sb", "2i", 0.4195, 0.5952, 0.6763], ["S", "2i", 0.0863, 0.4779, 0.7154], ["S", "2i", 0.2068, 0.8445, 0.4072], ["S", "2i", 0.3142, 0.928, 0.7644], ["S", "2i", 0.4084, 0.577, 0.0759]], "relaxed_in": "r²SCAN+rVV10", "starting_structure": "a calculated one from the Materials Project"}, "ground_state": {"method": "r²SCAN+rVV10", "program": "dft", "energy_above_hull_meV_per_atom": 0, "magnetic_order": "none"}, "notes_on_the_results": {"notes": ["By Löwdin's projections, Sb1's valence shell holds 1.82 s and 2.43 p electrons, of which the p orbital along the axis of Vzz holds 0.94 electrons, and the two across it 0.74 each on average; Sb2's valence shell holds 1.79 s and 2.47 p electrons, of which the p orbital along the axis of Vzz holds 0.98 electrons, and the two across it 0.75 each on average. These counts move charge from anions to cations, so they compare only between sites with like neighbours, and to about 0.03 electron. In our tests such counts followed large changes of a gradient, but not always those of about 10%. In a few test crystals an s electron was worth about −19 mm/s of shift, and a p electron +1."]}, "run_times": {"this_property": ["r²SCAN+rVV10 single point with electric field gradients (14 atoms, 120 k-points): 12 s on 16 vCPUs (AMD EPYC).", "r²SCAN+rVV10 single point (14 atoms, 120 k-points): 16 s on 16 vCPUs (AMD EPYC).", "Together these used 7.5 vCPU-minutes."]}}